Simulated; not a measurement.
{"formula": "SiC", "space_group": "F-43m", "property": "point defect", "of": {"defect": "interstitial B"}, "method": {"name": "r²SCAN supercell at one k-point, searched from several starting structures in PBEsol, corrected for its size, and set against HSE06's band edges, with the energies of the states that are stable or nearly so from a larger supercell of 144 atoms", "program": "VASP 6.6.1, with our DFT code for the band edges and the permittivity, and pydefect 0.10.1 for the correction", "known_error": "This sort of defect wasn't checked systematically, but donors' levels deeper than 0.1 eV were 0.4 eV from measured ones on average, and anion vacancies' 0.6 eV; formation energies were 0.5 eV off for Schottky and Frenkel pairs, nearly all in halides, and a like calculation of neutral oxygen vacancies was 0.8 eV off; those tests had no larger supercell."}, "notes": ["The remaining notes are on the crystal's structure and ground state.", "The gap in r²SCAN is typically 20 to 30% too narrow, by our tests."], "caution": "Some of these results are doubtful; see the notes after them.", "values": {"host_band_gap_eV": 2.23, "stable_charges": [3, 2, 1, 0], "further_charges_may_be_stable": true, "transition_levels": [{"charges": "+3/+2", "above_valence_band_eV": 1.39, "below_conduction_band_eV": 0.84}, {"charges": "+2/+1", "above_valence_band_eV": 1.7, "below_conduction_band_eV": 0.53}, {"charges": "+1/0", "above_valence_band_eV": 2.19, "below_conduction_band_eV": 0.04, "kind": "shallow donor"}], "formation_energy_with_fermi_level_at_valence_band_top_eV": {"+3": 1.16, "+2": 2.55, "+1": 4.25, "0": 6.44}, "formation_energy_with_fermi_level_in_mid_gap_eV": 4.5, "growth_for_these_energies": {"favours_the_defect": "most", "chemical_potentials_from_elements_at_0_K_eV": {"B": -0.03}, "in_equilibrium_with": ["solid B₄C from the Materials Project", "solid SiB₃ from the Materials Project"]}, "unpaired_electrons": {"+3": 0, "+2": 1, "+1": 0}, "capture_of_a_carrier": {"charge_before": 2, "captures": "hole", "zero_phonon_line_eV": 1.39, "relaxation_energy_eV": null, "mean_phonon_energy_meV": null, "huang_rhys_factor": null, "classical_barrier_to_nonradiative_capture_eV": null, "emission_peak_if_radiative_eV": null, "emission_width_at_300_K_eV": null}}, "structure": {"cell": {"a": 4.356}, "sites": [["Si", "4a", 0, 0, 0], ["C", "4c", 0.25, 0.25, 0.25]], "relaxed_in": "r²SCAN", "starting_structure": "a measured one from the Crystallography Open Database"}, "ground_state": {"method": "r²SCAN", "program": "our DFT code", "energy_above_hull_meV_per_atom": 0, "magnetic_order": "none"}, "notes_on_the_results": {"notes": ["Charges from +3 to +1 were calculated, in a supercell of 72 atoms whose images lie 9.7 Å apart. There, at one mean-value k-point, away from Γ, VASP relaxed about 19 defect structures with PBEsol, and then, with r²SCAN, the best at each charge that the defect held. A relaxation stops, often at its first step in the second functional, once it is predicted to gain under 4 meV more in the first or 8 meV in the second, and that gain is counted. One that runs out of steps may have up to 50 meV left. The size correction (after Kumagai and Oba) uses a static permittivity of 9.8.", "Aligned by the mean electrostatic potential, HSE06's valence-band top lies 0.50 eV below r²SCAN's, and its conduction-band bottom 0.01 eV above r²SCAN's, whose gap is 1.72 eV with the supercell's settings. Unless it is said below, a deep level stays put while those edges move, so its depth changes by that edge's shift.", "With r²SCAN, VASP also relaxed the states that are stable or nearly so in a larger supercell, of 144 atoms whose images lie 12.7 Å apart, and corrected them likewise. That changed their energies by −0.15 eV at +3, −0.06 eV at +2 and +0.03 eV at +1. The results include those changes, while the structures, the relaxation that follows a capture and any other state's energy are the first cell's. Counting from the valence-band top, the first cell alone gave (+3/+2) at 1.30 eV; (+2/+1) at 1.61 eV; (+1/0) shallow, about 0.042 eV from the conduction-band bottom by a hydrogen-like model. A still larger cell might move the formation energy by up to as much again, either way.", "The level (+1/0) is shallow: no supercell had that charge, and a hydrogen-like model with a calculated band mass of 0.29 free-electron masses binds it by roughly 0.042 eV.", "At a charge of +3, it has 4 C at 1.74 Å. At a charge of +2, with one unpaired electron and 59% of the atoms' spin on one B, it has 3 C at 1.65 Å. At a charge of +1, it has 3 C at 1.69 Å and 3 Si at 1.98 Å.", "From its element at 0 K, whatever else that would form, it costs 0.03 eV less.", "At a charge of +2 the defect can capture a hole from the valence-band top, which frees 1.39 eV. The energy that the atoms then give to phonons is too sensitive to the small forces that were left on the initial structure, so it isn't given, and nor is what follows from it. Any error in HSE06's gap passes into these energies. The final charge also has a metastable structure, and it wasn't tested whether the atoms would pass through that.", "No run was made at a charge of 0, so a deeper state there isn't ruled out. No run was made at a negative charge, since the search stops where PBEsol shows no level of the defect's own for more electrons, so such a state isn't ruled out. No search was made for a distortion that traps its electron on the host's atoms, and one so light is taken to stay free.", "The size correction reaches 2.2 eV in the first supercell, so the energy at a charge of +3 is less sure. Each charge's spin was chosen at a k-point that splits degenerate levels, and in PBEsol unless another came close there, so a higher one may be the true one. Only the nearest neighbours are listed, so longer bonds may be left out.", "The search started with this B in the crystal's open spaces, in a bond, and sharing a site with an atom of each element, though the outermost charges may have begun only in the open spaces. Where that left a charge with several likely forms, r²SCAN relaxed each, and chose among them. A lower form that none of the starts leads to isn't ruled out.", "The functionals r²SCAN, HSE06 and DD-RSH-CAM agree that this defect can turn positive (a donor level), and that it is stable at a charge of +3, +2, +1 and 0. A level counts here however deep it is, and needn't dope the crystal. Further charges may be stable in each. Of the levels that can be compared, (+2/+1) differs most: r²SCAN, HSE06 and DD-RSH-CAM put it 76%, 72% and 72% of the way up their gaps, and differ by 4% of the gap. These results aren't independent: each hybrid starts from r²SCAN's structures and spins and tries no other charge, and r²SCAN takes HSE06's band edges."]}, "run_times": {"this_property": ["Our DFT code, r²SCAN single point (2 atoms, 432 k-points): 3 s on 4 vCPUs (AMD EPYC).", "Our DFT code, HSE06 single point with band energies (2 atoms, 432 k-points, bands at 1 k-point): 4 s on 16 vCPUs (AMD EPYC).", "Our DFT code, r²SCAN single point with band energies (2 atoms, 10×10×10 k-mesh, bands at 4 k-points): 3 s on 4 vCPUs (AMD EPYC).", "Our DFT code, r²SCAN DFPT Γ-point phonons, permittivity and Born charges with their ground state (2 atoms, 432 k-points, further k-points of its own for the field's response): 5 s on 4 vCPUs (AMD EPYC).", "pydefect, finite-size charge corrections, 29 runs: 2 to 4 s each on 4 vCPUs (AMD EPYC), summing to 76 s.", "Its runs, timed or not, include those on the perfect crystal, and any on an element, but not those behind its hull of competing phases."]}}